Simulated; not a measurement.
{"formula": "MnRuP", "space_group": "Pnma", "property": "magnetic ground state among collinear orders", "method": {"name": "r²SCAN", "program": "dft", "known_error": "On metals of V to Ni other than oxides and halides in our tests, it told rightly whether a magnet has a net moment or is an antiferromagnet in 82 of 96, made strong magnets' net moments 14% too large on average, and gave moments to 13 of 22 that have no magnetic order. Its competing phases and elements may have used any of our builds. Put on one zero, their energies agreed within 0.13 meV per atom in nine of ten, but about one magnetic run in fifty ended in another state."}, "notes": ["The moments are spins alone, and a site's is that within a sphere whose radius is about 0.4 of its atom's shortest bond.", "Plain r²SCAN's moments in the antiferromagnetic metals that we tested were about right where the measured ones are large, but 1 to 2 μB too high where those are about 2 μB or less. Plain r²SCAN also gives moments, small or large, to many metals that have no magnetic order.", "r²SCAN's large moments on Mn made several metals' volumes over 5% too large in our tests."], "caution": "Some of these results are doubtful; see the notes after them.", "structure": {"cell": {"a": 6.225, "b": 3.721, "c": 6.99}, "sites": [["Mn", "4c", 0.0232, 0.25, 0.1677], ["Ru", "4c", 0.1564, 0.25, 0.5637], ["P", "4c", 0.2826, 0.25, 0.8714]], "relaxed_in": "r²SCAN", "starting_structure": "a calculated one, made by putting other elements into a structure from the Materials Project or the Crystallography Open Database and relaxing it with the learned potential PET-OMat"}, "values": {"magnetic_order": "antiferromagnetic", "kind_of_order_is_decided_in_this_method": true, "net_moment_μB_per_formula_unit": 0.0, "site_moments_μB": {"Mn": [3.76, -3.76, 3.72, -3.72], "Ru": [0.06, -0.06, 0.0]}, "list_of_orders": [{"order": "the ground state's order (spins opposed in all of the Mn–Mn pairs at 3.09 Å, half at 3.28 Å and all at 7.01 Å)", "energy_meV_per_magnetic_atom": -46}, {"order": "parallel spins", "energy_meV_per_magnetic_atom": 0}, {"order": "spins opposed in none of the Mn–Mn pairs at 3.09 Å, half at 3.28 Å and none at 7.01 Å", "energy_meV_per_magnetic_atom": 22}, {"order": "spins opposed in none of the Mn–Mn pairs at 3.09 Å, all at 3.28 Å and none at 7.01 Å", "energy_meV_per_magnetic_atom": 52}]}, "ground_state": {"method": "r²SCAN", "program": "dft", "energy_above_hull_meV_per_atom": 0}, "notes_on_the_results": {"notes": ["By their coarse meshes of k-points, the list's energies can be several meV off.", "Spins are opposed in all of the Mn–Mn pairs at 3.01 Å and in half at 3.32 Å. The spins form (101) layers 1.6 to 3.1 Å apart, two up and two down.", "This is the lowest state found from 13 collinear starts. The list's distances and energies, per Mn, are from rougher runs with fewer k-points, on the structure relaxed from parallel spins. With the two compared states relaxed and with the full k-points, this state lies 55 meV per Mn below parallel spins. The list leaves out further states, from +55 up.", "The ground state's bands, in r²SCAN, touch or overlap only slightly, and that functional can close a real gap."]}}